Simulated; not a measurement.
{"material": "amorphous SiO₂/largely crystalline HfO₂ with an oxide layer of 75% Na and 25% Ga", "family": "dipole layers between amorphous silica and largely crystalline hafnia", "design": {"dopant": "Ga", "codopant": "Na", "share": 75}, "added_cations_1e14_per_cm2": {"Ga": 1.81, "Na": 5.44}, "method": "Learned potentials made this structure. NEP89 quenched the two films, and PET-MAD relaxed them, and then, with every mass set to 25 u, melted the middle of the stack at 5000 K, held it at 3200 K for 4.5 ps, cooled it to 1400 K in 9 ps and then to 100 K, and relaxed it. r²SCAN at 500 eV (PAW, Γ point, dipole correction) then relaxed it for up to 12 steps, towards 0.12 eV/Å. Atoms tagged 0 stayed where the potentials put them, and those tagged 2 moved as one body. The undoped stacks' and crystalline oxides' values were calculated beforehand in the DFT code, with the same PAW files. A threshold shift is the vacuum step of a blank, which is the same stack with a layer of HfO₂, less this stack's.", "check_against_measurements": "This method missed its check: for six elements, differences between mean shifts were 0.32 V off, where 0.25 was allowed and predicting no change gives 0.44. That supports a large change's direction, and not its size. The other quantities are unchecked. No measured shift was compared for Ga. No measured shift was compared for Na.", "limits": "There is no silicon channel, gate metal or fixed charge, and the layer was put at the interface by hand. The potentials have no explicit long-range electrostatics. PET-MAD's energies favour large dipoles more than r²SCAN's do, so it probably exaggerates differences between layers. The slab's free faces can set its gap. The melt's height is fixed by an assumed volume for each oxide, which the added thickness mostly repeats.", "note": "This is one small glass. Its step scatters from glass to glass by 0.6 to 1.2 V, depending on the layer, so only the mean of many is a prediction. A state's shares are as the DFT code divides it among the atoms, and another division would give other shares.", "zero_of_the_shifts": "The blank only adds HfO₂ to HfO₂, which should shift nothing, yet its vacuum step lies 0.26 ± 0.05 V from that of the stack with no layer, for an unknown cause. So the zero of these shifts is unsure by about that much, and those from the blank were mostly more negative than the measured ones.", "threshold_shift_of_all_cells_V": {"mean": -1.174, "standard_error": 0.081, "cells": 125, "mean_from_the_stack_with_no_layer": -0.91}, "r2SCAN": {"vacuum_step_hafnia_less_silica_eV": -0.073, "slab_gap_eV": 4.255, "highest_filled_state_shares": {"O": 0.95, "Si": 0.0, "Hf": 0.04, "Na": 0.01, "Ga": 0.0}, "lowest_empty_state_shares": {"O": 0.68, "Si": 0.24, "Hf": 0.02, "Na": 0.05, "Ga": 0.02}, "threshold_shift_V": -1.781, "largest_force_left_eV_per_angstrom": 0.086, "dopants": {"Ga": {"effective_coordination_number": 3.85, "oxygen_bond_angstrom": 1.825, "share_of_its_oxygens_on_Si": 0.62, "share_of_its_oxygens_on_Hf": 0.38}, "Na": {"effective_coordination_number": 3.98, "oxygen_bond_angstrom": 2.358, "share_of_its_oxygens_on_Si": 0.59, "share_of_its_oxygens_on_Hf": 0.59}}, "Si_O_Si_bridges": 43, "oxygens_on_one_Si": 10, "O_O_bonds": 0}, "structure_from_the_learned_potentials": {"cell_angstrom": [10.5, 10.5, 28.0], "elements": "O O O O O O O O O O Si O O Si O Si O Si Si Si O O Si O Si Si O O O O O O O O O Si Si Si Si O O O O Si Si Si Si O O O O O O Si O Si Si Si O Si Si O O O Si O O O O O O O Hf O O Hf O O O Hf Hf O Hf O Hf Hf Hf Hf O Hf O O Hf O O O Hf Hf Hf O O O O O O O O O O O O Hf Hf O Hf Hf O O O Hf O O Hf O O O O O Hf O O O O O O Hf O O Hf O O O O Hf Na O Na Na Ga O Na Na O O O O Ga Na", "tags": "00000010100110011001011100111000000101111111001101010010101110101011111111121122221111221121212211222221111222121122121111112121212212212211222211111111111111", "positions_angstrom": [[5.554, 1.892, 6.122], [6.562, 4.452, 5.613], [10.26, 9.547, 7.559], [0.335, 1.472, 8.678], [4.855, 10.169, 7.486], [3.696, 0.195, 5.145], [10.096, 5.37, 13.131], [0.95, 10.071, 5.232], [1.27, 8.238, 12.008], [6.982, 8.707, 7.587], [5.445, 3.518, 6.416], [3.348, 7.814, 13.533], [4.665, 0.907, 11.342], [2.313, 3.588, 6.049], [0.058, 5.784, 7.824], [3.318, 7.117, 9.26], [2.067, 5.782, 12.27], [0.138, 5.9, 6.21], [1.889, 1.726, 8.281], [4.926, 4.962, 14.42], [4.656, 7.613, 8.391], [1.795, 7.662, 8.85], [2.609, 7.299, 12.183], [8.076, 3.715, 9.408], [2.177, 0.62, 5.605], [10.296, 10.442, 8.887], [6.905, 3.374, 11.744], [1.63, 0.365, 12.292], [8.852, 1.779, 11.328], [8.821, 9.131, 5.528], [3.919, 3.954, 5.958], [5.776, 3.847, 8.006], [0.394, 7.495, 5.86], [2.238, 0.575, 7.214], [6.264, 9.827, 5.346], [5.992, 0.338, 10.655], [7.304, 8.705, 5.973], [3.624, 2.163, 10.962], [1.122, 6.13, 9.03], [6.899, 6.898, 17.05], [8.849, 10.345, 9.639], [6.209, 5.362, 10.159], [3.579, 7.469, 10.854], [5.624, 4.36, 11.338], [7.601, 5.665, 6.056], [6.919, 4.729, 8.81], [8.646, 0.149, 11.229], [7.128, 10.335, 11.745], [7.612, 5.646, 7.678], [5.114, 4.873, 12.751], [9.173, 5.46, 5.609], [9.726, 9.811, 12.076], [2.057, 3.175, 7.597], [10.387, 9.056, 6.016], [0.832, 9.843, 9.975], [5.102, 0.3, 6.002], [7.003, 7.135, 15.473], [5.566, 8.991, 8.352], [2.727, 5.561, 9.083], [0.827, 9.718, 11.57], [7.708, 2.626, 10.525], [7.103, 7.134, 5.519], [5.274, 3.589, 15.197], [1.957, 2.213, 5.183], [0.616, 5.091, 11.889], [1.336, 4.87, 5.699], [5.707, 9.486, 9.857], [8.43, 6.834, 14.811], [4.546, 3.44, 10.574], [0.309, 5.816, 10.406], [2.776, 1.711, 9.655], [6.707, 1.534, 9.829], [3.342, 0.533, 18.539], [8.048, 0.535, 15.143], [3.457, 4.432, 17.62], [1.375, 7.292, 21.322], [4.628, 2.035, 19.116], [1.232, 4.742, 18.749], [8.375, 5.927, 22.798], [10.126, 4.627, 22.427], [4.878, 2.043, 21.325], [4.878, 5.924, 22.794], [10.085, 5.956, 18.805], [1.627, 9.921, 18.176], [1.616, 3.297, 17.426], [10.001, 5.547, 15.243], [6.624, 9.876, 22.424], [6.628, 4.631, 22.425], [8.685, 4.02, 15.808], [8.104, 3.057, 17.457], [6.624, 8.404, 21.032], [0.109, 1.886, 14.097], [1.374, 2.042, 21.326], [1.302, 7.252, 19.181], [1.374, 8.732, 22.847], [8.373, 0.674, 22.802], [2.973, 6.148, 18.59], [9.93, 0.678, 15.519], [10.123, 9.878, 22.425], [3.126, 3.153, 21.041], [10.126, 3.154, 21.039], [8.372, 8.733, 22.844], [4.879, 3.484, 22.852], [10.273, 1.995, 17.078], [8.376, 7.139, 19.285], [4.867, 6.77, 19.137], [4.874, 10.145, 17.608], [4.872, 0.674, 22.797], [10.126, 8.403, 21.035], [3.125, 8.405, 21.035], [3.07, 1.852, 16.963], [8.375, 7.292, 21.32], [4.874, 2.963, 17.224], [10.071, 6.807, 17.023], [4.874, 7.292, 21.32], [3.126, 4.627, 22.427], [6.318, 4.154, 17.934], [1.376, 5.923, 22.796], [5.878, 6.213, 14.742], [6.776, 5.942, 18.721], [3.401, 5.246, 14.754], [8.619, 4.616, 18.644], [0.795, 8.466, 16.87], [1.431, 1.89, 19.149], [8.376, 3.484, 22.852], [9.674, 9.82, 17.369], [10.123, 5.875, 20.84], [8.597, 1.755, 19.078], [8.376, 2.041, 21.327], [6.548, 1.803, 16.925], [1.375, 3.481, 22.855], [3.118, 0.626, 20.841], [6.55, 8.654, 15.204], [3.125, 5.876, 20.841], [10.121, 0.625, 20.842], [6.153, 10.48, 15.927], [4.875, 8.732, 22.848], [6.622, 0.626, 20.841], [10.314, 0.665, 18.718], [2.688, 7.346, 16.893], [1.372, 0.673, 22.799], [6.627, 5.876, 20.837], [6.628, 3.154, 21.038], [3.124, 9.879, 22.425], [5.405, 8.827, 13.293], [0.933, 4.33, 15.95], [9.868, 7.996, 13.524], [4.958, 2.128, 13.552], [1.211, 2.168, 12.703], [0.753, 9.699, 15.283], [8.689, 3.174, 13.579], [6.696, 9.765, 19.059], [4.89, 0.279, 14.582], [0.614, 3.508, 11.62], [3.001, 2.515, 12.397], [0.889, 7.122, 14.966], [2.664, 6.819, 15.068], [2.733, 10.218, 14.298]]}, "structure_after_r2SCAN": {"cell_angstrom": [10.5, 10.5, 28.0], "elements": "O O O O O O O O O O Si O O Si O Si O Si Si Si O O Si O Si Si O O O O O O O O O Si Si Si Si O O O O Si Si Si Si O O O O O O Si O Si Si Si O Si Si O O O Si O O O O O O O Hf O O Hf O O O Hf Hf O Hf O Hf Hf Hf Hf O Hf O O Hf O O O Hf Hf Hf O O O O O O O O O O O O Hf Hf O Hf Hf O O O Hf O O Hf O O O O O Hf O O O O O O Hf O O Hf O O O O Hf Na O Na Na Ga O Na Na O O O O Ga Na", "tags": "00000010100110011001011100111000000101111111001101010010101110101011111111121122221111221121212211222221111222121122121111112121212212212211222211111111111111", "positions_angstrom": [[5.554, 1.892, 6.122], [6.562, 4.452, 5.613], [10.26, 9.547, 7.559], [0.335, 1.472, 8.678], [4.855, 10.169, 7.486], [3.696, 0.195, 5.145], [10.262, 5.35, 13.091], [0.95, 10.071, 5.232], [1.368, 8.358, 12.03], [6.982, 8.707, 7.587], [5.445, 3.518, 6.416], [3.553, 7.971, 13.414], [4.67, 0.893, 11.3], [2.313, 3.588, 6.049], [0.058, 5.784, 7.824], [3.31, 7.151, 9.223], [2.185, 5.887, 12.235], [0.138, 5.9, 6.21], [1.889, 1.726, 8.281], [5.27, 5.305, 14.329], [4.656, 7.613, 8.391], [1.815, 7.695, 8.731], [2.703, 7.416, 12.152], [8.085, 3.722, 9.386], [2.177, 0.62, 5.605], [10.296, 10.442, 8.887], [6.957, 3.431, 11.738], [1.631, 0.499, 12.177], [8.899, 1.811, 11.312], [8.821, 9.131, 5.528], [3.919, 3.954, 5.958], [5.776, 3.847, 8.006], [0.394, 7.495, 5.86], [2.238, 0.575, 7.214], [6.264, 9.827, 5.346], [6.023, 0.346, 10.66], [7.304, 8.705, 5.973], [3.684, 2.182, 10.932], [1.131, 6.186, 9.0], [7.148, 6.925, 16.822], [8.856, 10.353, 9.635], [6.234, 5.412, 10.125], [3.587, 7.576, 10.773], [5.683, 4.411, 11.31], [7.601, 5.665, 6.056], [6.919, 4.729, 8.81], [8.674, 0.184, 11.223], [7.164, 10.353, 11.749], [7.612, 5.646, 7.678], [5.204, 5.024, 12.683], [9.173, 5.46, 5.609], [9.78, 9.87, 12.047], [2.057, 3.175, 7.597], [10.387, 9.056, 6.016], [0.858, 9.819, 9.925], [5.102, 0.3, 6.002], [7.316, 7.401, 15.317], [5.566, 8.991, 8.352], [2.721, 5.594, 9.086], [0.869, 9.787, 11.524], [7.74, 2.653, 10.534], [7.103, 7.134, 5.519], [5.765, 4.004, 15.144], [1.957, 2.213, 5.183], [0.743, 5.188, 11.82], [1.336, 4.87, 5.699], [5.757, 9.499, 9.845], [8.751, 7.105, 14.69], [4.623, 3.456, 10.564], [0.35, 5.977, 10.4], [2.812, 1.736, 9.63], [6.741, 1.551, 9.849], [3.741, 0.919, 18.455], [8.393, 0.823, 15.048], [3.864, 4.818, 17.56], [1.786, 7.713, 21.221], [5.031, 2.404, 19.024], [1.639, 5.141, 18.668], [8.785, 6.347, 22.697], [10.536, 5.048, 22.326], [5.288, 2.464, 21.224], [5.288, 6.344, 22.693], [10.471, 6.338, 18.702], [2.013, 10.316, 18.097], [2.021, 3.681, 17.364], [10.289, 5.773, 15.106], [7.034, 10.296, 22.323], [7.038, 5.051, 22.324], [9.002, 4.294, 15.772], [8.46, 3.397, 17.456], [7.034, 8.824, 20.931], [0.288, 2.164, 14.033], [1.785, 2.462, 21.225], [1.684, 7.669, 19.051], [1.784, 9.153, 22.746], [8.784, 1.094, 22.7], [3.376, 6.532, 18.507], [10.258, 0.977, 15.505], [10.534, 10.298, 22.324], [3.536, 3.573, 20.94], [10.536, 3.574, 20.938], [8.782, 9.153, 22.743], [5.289, 3.904, 22.75], [10.672, 2.33, 17.012], [8.75, 7.532, 19.155], [5.267, 7.162, 19.03], [5.256, 10.507, 17.529], [5.282, 1.094, 22.696], [10.536, 8.823, 20.934], [3.536, 8.825, 20.934], [3.486, 2.243, 16.872], [8.785, 7.712, 21.219], [5.282, 3.353, 17.176], [10.422, 7.188, 16.927], [5.285, 7.712, 21.219], [3.537, 5.048, 22.326], [6.712, 4.436, 18.027], [1.786, 6.343, 22.694], [6.186, 6.639, 14.387], [7.168, 6.304, 18.64], [3.77, 5.511, 14.793], [9.032, 4.987, 18.56], [1.168, 8.802, 16.867], [1.85, 2.285, 19.058], [8.786, 3.905, 22.75], [10.042, 10.17, 17.357], [10.533, 6.295, 20.738], [8.982, 2.095, 19.004], [8.786, 2.461, 21.226], [6.912, 2.14, 16.816], [1.785, 3.902, 22.753], [3.528, 1.046, 20.739], [6.924, 8.956, 15.226], [3.536, 6.297, 20.74], [10.531, 1.046, 20.74], [6.47, 10.811, 15.818], [5.285, 9.152, 22.747], [7.033, 1.046, 20.74], [10.744, 1.041, 18.649], [3.024, 7.686, 16.773], [1.782, 1.093, 22.698], [7.037, 6.296, 20.736], [7.038, 3.575, 20.936], [3.534, 10.299, 22.324], [5.666, 8.892, 13.33], [1.275, 4.677, 15.902], [10.121, 8.593, 13.856], [4.834, 2.516, 13.712], [1.258, 2.311, 12.553], [1.059, 9.973, 15.219], [8.611, 3.201, 13.782], [7.238, 10.356, 18.906], [5.192, 0.537, 14.469], [0.797, 3.636, 11.402], [3.076, 2.564, 12.365], [1.167, 7.316, 14.798], [2.914, 7.034, 15.007], [3.011, 10.39, 14.025]]}, "run_times": ["melt and quench of 2 cells with the learned potential PET-MAD, 64 runs (158 atoms): 2,685 to 6,241 s each on 4 vCPUs (AMD EPYC, Intel Xeon).", "r²SCAN relaxation, 125 runs (158 atoms): 138 to 780 s each on 16 vCPUs (AMD EPYC, Intel Xeon).", "HSE06 single point, 4 runs (158 atoms): 514 to 1,085 s each on 16 vCPUs (AMD EPYC, Intel Xeon)."]}